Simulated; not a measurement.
{"formula": "CaAgZn10", "space_group": "Pmmm", "property": "orbital make-up of the electronic states", "method": {"name": "r²SCAN, with Löwdin's projections of the states", "program": "our DFT code", "known_error": "In our tests on 61 crystals, our DFT code and VASP agreed within 0.05 eV on a centre and 1 point on a share nine times in ten, but another choice of orbitals often changes a share by 10 to 60% of itself, and typically moves a centre by 0.1 eV, or by 0.3 for an early metal's d and 0.7 for a metal's p."}, "notes": ["Our DFT code projects the states on free atoms' orbitals, made orthogonal by Löwdin's method, and our own script averages over energy, so counts and shares are approximate.", "A shell's centre is the mean energy of the middle 80% of its filled states, over all its element's atoms, and its marks are the means around their 10% and 90% points. Its count includes its share of the bonds, so a formally empty shell has one too.", "In our tests against measurement (in arXiv:1505.05245 and arXiv:2007.11150), r²SCAN put the d states of Zn and Cd 1.6 to 3.2 eV too high.", "Energies are from the Fermi level, and states are counted down to −12 eV, or −17 for Zn 3d. A shell may have gaps between its marks, so its centre is a mean and needn't be a level. Weight in a distant band can pull a mark far out, and the centre too.", "Densities of states are of both spins, and are converged to about 5%, except beside narrow peaks and in dips. Those at the Fermi level are averaged over about 0.1 eV, so beside a steep edge they take in its tail.", "The empty d shell of Ca is projected on for the shares, and not for the counts.", "The d shell of Ca is wide enough to take in part of the neighbours' states, so its weight at the Fermi level can be too high."], "caution": "Some of these results are doubtful; see the notes after them.", "structure": {"cell": {"a": 4.248, "b": 5.137, "c": 9.002}, "sites": [["Ca", "1a", 0, 0, 0], ["Ag", "1g", 0, 0.5, 0.5], ["Zn", "1d", 0.5, 0, 0.5], ["Zn", "1f", 0.5, 0.5, 0], ["Zn", "2q", 0, 0, 0.346], ["Zn", "2r", 0, 0.5, 0.1918], ["Zn", "4v", 0.5, 0.2443, 0.245]], "relaxed_in": "r²SCAN", "starting_structure": "a calculated one from the Alexandria database"}, "values": {"filled_shells": {"Ag 4d": {"electrons_per_atom": 9.9, "centre_eV": -4.78, "lower_mark_eV": -5.6, "upper_mark_eV": -4.1}, "Zn 3d": {"electrons_per_atom": 10.0, "centre_eV": -7.88, "lower_mark_eV": -8.6, "upper_mark_eV": -7.3}}, "states_at_the_fermi_level_per_eV_per_atom": 0.31, "mean_states_per_eV_per_atom_in_ranges_from_the_fermi_level": {"−1.5 to 0 eV": 0.3, "−0.3 to 0 eV": 0.28, "0 to 0.3 eV": 0.31, "0 to 1.5 eV": 0.26}, "shares_at_the_fermi_level_percent": {"Ca 3d": 21, "Zn 3d": 2, "Ag 4d": 1, "the rest": 76}, "states_at_the_fermi_level_per_eV_per_atom_of_its_element": {"Ca 3d": 0.77, "Ag 4d": 0.042, "Zn 3d": 0.008}}, "ground_state": {"method": "r²SCAN", "program": "our DFT code", "energy_above_hull_meV_per_atom": 105, "magnetic_order": "none"}, "notes_on_the_results": {"notes": ["Within 1.5 eV of the Fermi level the density of states, per eV and atom and averaged over about 0.1 eV, is highest (0.36) at −1.20 eV. Within 1.5 eV of the Fermi level it is lowest (0.22) at +1.10 eV.", "The rest of the states lies in shells that aren't named, such as most elements' outer s, or in no orbital, as between the atoms. At the Fermi level it is so large that the named shells are a poor description. Most metals' empty p shells aren't projected on, so their neighbours' counts and shares take in part of that weight."]}, "run_times": {"this_property": ["Our DFT code, r²SCAN single point with density of states, 2 runs (12 atoms, 252 k-points, 1,664-point k-mesh for the density of states): 52 to 77 s each on 16 vCPUs (Intel Xeon).", "Of these, the runs added for the analysis of the shells (methods run: r²SCAN) used 14 vCPU-minutes.", "Of these, the runs added for the analysis of the Fermi level (methods run: r²SCAN) used 21 vCPU-minutes.", "A calculation may also rest on runs that weren't added for it."]}}